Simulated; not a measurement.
{"material": "amorphous BeO on Ge", "family": "amorphous insulators on silicon, germanium and other cubic channels", "design": {"channel": "Ge", "host": "Be", "guest": null, "share": 0.5, "nitrogen": 0}, "what": "one periodic stack of amorphous BeO and Ge(001), with two interfaces", "formula": "Be93Ge88O109", "method": "A stack is periodic, with two abrupt interfaces on Ge(001), and has no native oxide, interlayer, hydrogen or fixed charge. The insulator has just enough extra anions to take the electrons of the faces' cut bonds. The insulator was melted and quenched between the faces by the learned potential PET-MAD, with every mass set to 25 u, under restraints that keep the channel whole, its back bonds free of anions, the anions apart and the film unpolarised. Then r²SCAN relaxed it for up to about eight steps at one k-point, with the channel's inner planes held, and lined up the two sides by the potentials at their atoms. The insulator's edges are medians over 6 cells of the glass alone, which PET-MAD quenched and r²SCAN relaxed. They are from PBE0 with 1/ε∞ of exact exchange, in one snapshot of PET-MAD's zero-point and 300 K vibrations. The channel's edges are HSE06's at r²SCAN's lattice, with the valence edge raised as spin–orbit coupling raises r²SCAN's. The code is our DFT code, but for the channel's lattice and spin–orbit shift and the glass's ε∞, which are VASP's.", "check_against_measurements": {"summary": "This method failed its check, against internal photoemission from one group on 12 channels and photoemission from seven groups on silicon. Between channels, a change in the insulator's conduction edge over the channel's valence edge was 0.68 eV off (root mean square), where 0.5 was allowed and predicting no change gives 0.70. A change of insulator was 0.69 eV off for electrons, against 0.64, and 0.87 for holes, against 0.92. Without silica, both were about twice as far off as predicting no change. Against internal photoemission, the conduction edges of insulators other than silica lay 0.5 eV too low on silicon, on average, and 0.5 eV too high on germanium. Barriers for holes were 0.7 eV too high on average, and Al₂O₃'s and HfO₂'s on silicon 0.9 to 2.3 eV too high. Nine of the alloy channels weren't compared, SiGe among them. The channel's gap, which the barrier for electrons subtracts, is unchecked, as are the density, the permittivity and the bonds.", "properties": {}}, "caveats": ["The potential feels no long-range field, and it sets where the ions near the interface end up, and so the interface's dipole. Melting eight pairs again in r²SCAN moved their mean barriers by up to 0.7 eV, and the standard errors leave that out.", "A stack has a gap if r²SCAN gives it over 0.3 eV at its one k-point. The others are averaged in, and the mean is unsound if they are the majority.", "By our own rule, a cell is partly crystallised if its cations' strongest Bragg peak is over half a perfect crystal's. Glassy ones have 0.15 to 0.4 of it, and some lie between.", "The hybrid's gaps of these glasses can miss those of real films by about 2 eV either way. Silica's is 9.9 eV against a measured 8.9 (Afanas'ev and Stesmans, 2000)."], "this_stack": {"electron_barrier_ev": 4.247, "hole_barrier_ev": 3.47, "r2scan_gap_at_one_k_point_ev": 0.798}, "mean_of_all_stacks": {"electron_barrier_ev": 4.062, "hole_barrier_ev": 3.655, "percent_with_a_gap": 100.0}, "partly_crystallised": false, "strongest_bragg_peak_of_the_cations": 0.165, "mean_atom_of_the_channel_faces": {"bonds_to_insulator_anions": 2.0, "bonds_to_insulator_cations": 0.125, "bonds_along_the_face": 0.0, "share_with_under_four_bonds": 0.0}, "largest_force_left_ev_angstrom": 0.279, "quench_ps": 15.0, "structure_from_learned_potential": {"lattice_angstrom": [[11.361, 0.0, 0.0], [0.0, 11.361, 0.0], [0.0, 0.0, 29.661]], "sites_fractional": [["Ge", 0.9989, 0.9854, 0.4666], ["Ge", 0.2849, 0.2772, 0.4848], ["Ge", 0.9773, 0.4802, 0.4802], ["Ge", 0.2756, 0.7644, 0.485], ["Ge", 0.4823, 0.976, 0.4854], ["Ge", 0.7726, 0.2735, 0.4828], ["Ge", 0.4971, 0.4876, 0.4761], ["Ge", 0.7607, 0.7738, 0.4797], ["Ge", 0.1299, 0.3747, 0.4352], ["Ge", 0.3773, 0.1229, 0.4368], ["Ge", 0.1352, 0.8597, 0.4294], ["Ge", 0.3766, 0.625, 0.4329], ["Ge", 0.632, 0.3717, 0.431], ["Ge", 0.8724, 0.1297, 0.4314], ["Ge", 0.619, 0.8783, 0.4316], ["Ge", 0.87, 0.6232, 0.4336], ["Ge", 0.003, 0.2518, 0.3851], ["Ge", 0.2523, 0.0005, 0.3852], ["Ge", 0.9994, 0.7437, 0.3838], ["Ge", 0.2491, 0.5024, 0.3851], ["Ge", 0.5016, 0.2463, 0.3855], ["Ge", 0.7478, 0.0033, 0.3841], ["Ge", 0.499, 0.7485, 0.3841], ["Ge", 0.7488, 0.5006, 0.3836], ["Ge", 0.125, 0.125, 0.3351], ["Ge", 0.375, 0.375, 0.3351], ["Ge", 0.125, 0.625, 0.3351], ["Ge", 0.375, 0.875, 0.3351], ["Ge", 0.625, 0.125, 0.3351], ["Ge", 0.875, 0.375, 0.3351], ["Ge", 0.625, 0.625, 0.3351], ["Ge", 0.875, 0.875, 0.3351], ["Ge", 0.0, 0.0, 0.2873], ["Ge", 0.25, 0.25, 0.2873], ["Ge", 0.0, 0.5, 0.2873], ["Ge", 0.25, 0.75, 0.2873], ["Ge", 0.5, 0.0, 0.2873], ["Ge", 0.75, 0.25, 0.2873], ["Ge", 0.5, 0.5, 0.2873], ["Ge", 0.75, 0.75, 0.2873], ["Ge", 0.125, 0.375, 0.2394], ["Ge", 0.375, 0.125, 0.2394], ["Ge", 0.125, 0.875, 0.2394], ["Ge", 0.375, 0.625, 0.2394], ["Ge", 0.625, 0.375, 0.2394], ["Ge", 0.875, 0.125, 0.2394], ["Ge", 0.625, 0.875, 0.2394], ["Ge", 0.875, 0.625, 0.2394], ["Ge", 0.0, 0.25, 0.1915], ["Ge", 0.25, 0.0, 0.1915], ["Ge", 0.0, 0.75, 0.1915], ["Ge", 0.25, 0.5, 0.1915], ["Ge", 0.5, 0.25, 0.1915], ["Ge", 0.75, 0.0, 0.1915], ["Ge", 0.5, 0.75, 0.1915], ["Ge", 0.75, 0.5, 0.1915], ["Ge", 0.125, 0.125, 0.1436], ["Ge", 0.375, 0.375, 0.1436], ["Ge", 0.125, 0.625, 0.1436], ["Ge", 0.375, 0.875, 0.1436], ["Ge", 0.625, 0.125, 0.1436], ["Ge", 0.875, 0.375, 0.1436], ["Ge", 0.625, 0.625, 0.1436], ["Ge", 0.875, 0.875, 0.1436], ["Ge", 0.9978, 0.0017, 0.1], ["Ge", 0.2457, 0.2575, 0.0959], ["Ge", 0.9995, 0.499, 0.0897], ["Ge", 0.2567, 0.7429, 0.0951], ["Ge", 0.508, 0.9942, 0.0961], ["Ge", 0.7505, 0.2551, 0.0934], ["Ge", 0.504, 0.5018, 0.0937], ["Ge", 0.758, 0.7412, 0.0939], ["Ge", 0.1316, 0.3799, 0.0403], ["Ge", 0.3879, 0.1361, 0.0558], ["Ge", 0.1141, 0.8657, 0.0568], ["Ge", 0.3911, 0.633, 0.0434], ["Ge", 0.6291, 0.3818, 0.0427], ["Ge", 0.8974, 0.1402, 0.0511], ["Ge", 0.6343, 0.8683, 0.0478], ["Ge", 0.8801, 0.6257, 0.0373], ["Ge", 0.0417, 0.2202, 0.9933], ["Ge", 0.2422, 0.0081, 0.025], ["Ge", 0.9989, 0.7745, 0.9949], ["Ge", 0.2817, 0.4916, 0.9972], ["Ge", 0.4777, 0.2706, 0.0003], ["Ge", 0.7846, 0.9933, 0.0136], ["Ge", 0.5341, 0.7422, 0.9901], ["Ge", 0.731, 0.5209, 0.9888], ["O", 0.5716, 0.5259, 0.6719], ["O", 0.955, 0.145, 0.5687], ["Be", 0.2738, 0.2789, 0.8442], ["O", 0.171, 0.3535, 0.8243], ["Be", 0.1234, 0.2884, 0.7761], ["Be", 0.2929, 0.6519, 0.9088], ["Be", 0.271, 0.149, 0.5785], ["O", 0.4879, 0.0234, 0.8199], ["Be", 0.5731, 0.5455, 0.5692], ["Be", 0.1011, 0.5996, 0.9325], ["O", 0.8372, 0.714, 0.865], ["O", 0.5948, 0.7645, 0.7199], ["Be", 0.5157, 0.4223, 0.7033], ["Be", 0.8027, 0.0277, 0.799], ["O", 0.6428, 0.6391, 0.6028], ["O", 0.6292, 0.1773, 0.6062], ["Be", 0.9045, 0.2234, 0.8132], ["Be", 0.8452, 0.909, 0.5401], ["O", 0.2779, 0.7917, 0.9071], ["O", 0.0393, 0.5484, 0.5291], ["O", 0.5814, 0.0297, 0.9058], ["Be", 0.9408, 0.3734, 0.742], ["Be", 0.079, 0.1619, 0.8867], ["O", 0.2091, 0.1819, 0.871], ["O", 0.9084, 0.6723, 0.6887], ["Be", 0.8621, 0.1642, 0.7191], ["O", 0.8872, 0.1188, 0.7767], ["Be", 0.9235, 0.4695, 0.9163], ["Be", 0.3884, 0.9257, 0.821], ["Be", 0.0558, 0.0536, 0.5568], ["O", 0.6058, 0.6094, 0.9661], ["O", 0.3338, 0.1893, 0.696], ["Be", 0.9017, 0.9816, 0.6743], ["O", 0.427, 0.7933, 0.8234], ["Be", 0.1448, 0.7705, 0.8945], ["O", 0.2371, 0.8139, 0.6993], ["O", 0.9581, 0.1758, 0.8607], ["Be", 0.1773, 0.3486, 0.5688], ["Be", 0.5996, 0.0069, 0.8535], ["Be", 0.6022, 0.8875, 0.9147], ["Be", 0.119, 0.4019, 0.6397], ["Be", 0.2628, 0.4543, 0.7109], ["O", 0.3705, 0.365, 0.864], ["Be", 0.5378, 0.4393, 0.6287], ["Be", 0.683, 0.869, 0.7234], ["Be", 0.1437, 0.8731, 0.8085], ["O", 0.1585, 0.6336, 0.879], ["O", 0.5826, 0.4227, 0.9003], ["O", 0.7308, 0.7988, 0.5395], ["Be", 0.8774, 0.6245, 0.7364], ["O", 0.5509, 0.238, 0.8471], ["O", 0.1921, 0.0117, 0.6759], ["Be", 0.9687, 0.6159, 0.5703], ["O", 0.8268, 0.2751, 0.6182], ["Be", 0.9571, 0.2537, 0.5955], ["O", 0.0918, 0.0453, 0.5056], ["O", 0.8259, 0.7987, 0.6171], ["O", 0.8903, 0.8912, 0.9865], ["Be", 0.884, 0.2094, 0.9021], ["O", 0.4041, 0.5803, 0.8943], ["Be", 0.8756, 0.7864, 0.6686], ["O", 0.5572, 0.5526, 0.7829], ["O", 0.6337, 0.3762, 0.7298], ["Be", 0.8729, 0.0459, 0.5858], ["O", 0.4837, 0.3261, 0.6534], ["Be", 0.529, 0.6319, 0.6355], ["Be", 0.8228, 0.6591, 0.8166], ["O", 0.8479, 0.8983, 0.8125], ["O", 0.8165, 0.034, 0.6347], ["O", 0.713, 0.8189, 0.9324], ["Be", 0.1965, 0.973, 0.6224], ["O", 0.9895, 0.2229, 0.9381], ["O", 0.3784, 0.8699, 0.5057], ["Be", 0.6404, 0.6683, 0.7533], ["Be", 0.3508, 0.8783, 0.9343], ["Be", 0.3609, 0.4969, 0.8572], ["Be", 0.7493, 0.5237, 0.6076], ["O", 0.488, 0.8347, 0.9441], ["O", 0.0916, 0.5401, 0.8009], ["Be", 0.3139, 0.5342, 0.6045], ["Be", 0.7224, 0.7313, 0.8912], ["Be", 0.6983, 0.364, 0.9139], ["Be", 0.7104, 0.8561, 0.8085], ["O", 0.0775, 0.32, 0.602], ["O", 0.7814, 0.2958, 0.8224], ["O", 0.0608, 0.7461, 0.9426], ["O", 0.2324, 0.4734, 0.5682], ["O", 0.0648, 0.842, 0.8553], ["Be", 0.2974, 0.7626, 0.6479], ["O", 0.7015, 0.2363, 0.5337], ["O", 0.2425, 0.2482, 0.542], ["Be", 0.9333, 0.544, 0.6753], ["Be", 0.3485, 0.3057, 0.6669], ["Be", 0.5515, 0.7635, 0.8417], ["O", 0.8991, 0.2964, 0.7048], ["O", 0.5685, 0.5632, 0.5183], ["Be", 0.4989, 0.34, 0.8729], ["Be", 0.967, 0.8306, 0.6058], ["O", 0.3203, 0.0233, 0.7447], ["O", 0.3832, 0.6824, 0.7451], ["O", 0.723, 0.1678, 0.6975], ["O", 0.9582, 0.9351, 0.5706], ["Be", 0.664, 0.1264, 0.9323], ["O", 0.9853, 0.3263, 0.788], ["Be", 0.8994, 0.8367, 0.8591], ["O", 0.6082, 0.6516, 0.8729], ["Be", 0.1769, 0.7432, 0.5876], ["O", 0.1381, 0.1459, 0.7595], ["Be", 0.1152, 0.8926, 0.6881], ["O", 0.0079, 0.5163, 0.9493], ["Be", 0.5966, 0.0476, 0.7823], ["O", 0.9069, 0.7041, 0.7782], ["Be", 0.1708, 0.569, 0.5416], ["Be", 0.3976, 0.1502, 0.7455], ["O", 0.4461, 0.746, 0.6551], ["O", 0.7526, 0.0432, 0.9589], ["Be", 0.2532, 0.0827, 0.788], ["Be", 0.2426, 0.05, 0.8729], ["O", 0.0501, 0.917, 0.7676], ["Be", 0.8262, 0.4172, 0.8353], ["O", 0.6965, 0.0824, 0.8268], ["Be", 0.372, 0.0931, 0.6574], ["Be", 0.0876, 0.5223, 0.7465], ["O", 0.4521, 0.5345, 0.6032], ["O", 0.7567, 0.0124, 0.5547], ["Be", 0.0401, 0.4177, 0.8282], ["O", 0.7577, 0.5225, 0.8159], ["Be", 0.9407, 0.836, 0.7796], ["O", 0.5528, 0.015, 0.5368], ["O", 0.0484, 0.5131, 0.6484], ["O", 0.7867, 0.8828, 0.6911], ["Be", 0.7079, 0.2953, 0.5859], ["O", 0.2726, 0.9244, 0.9766], ["Be", 0.6408, 0.5965, 0.8244], ["Be", 0.5371, 0.5579, 0.9039], ["O", 0.2527, 0.9746, 0.8254], ["Be", 0.3087, 0.9404, 0.7017], ["O", 0.937, 0.4349, 0.8656], ["O", 0.3811, 0.1594, 0.6112], ["O", 0.3429, 0.1934, 0.7964], ["O", 0.1743, 0.3992, 0.7459], ["Be", 0.4225, 0.5435, 0.7652], ["O", 0.6747, 0.9439, 0.7665], ["O", 0.1643, 0.1138, 0.987], ["O", 0.8391, 0.592, 0.5765], ["Be", 0.142, 0.6462, 0.8265], ["O", 0.9988, 0.8757, 0.66], ["O", 0.8043, 0.4792, 0.6575], ["Be", 0.2184, 0.029, 0.944], ["Be", 0.0101, 0.0572, 0.7537], ["Be", 0.028, 0.9418, 0.8895], ["O", 0.8991, 0.9302, 0.8978], ["O", 0.0409, 0.7203, 0.5887], ["O", 0.6297, 0.8698, 0.8563], ["Be", 0.4722, 0.1696, 0.8131], ["O", 0.9572, 0.0698, 0.7048], ["Be", 0.8156, 0.9133, 0.9368], ["O", 0.3762, 0.3738, 0.9774], ["O", 0.1805, 0.5947, 0.7146], ["Be", 0.6884, 0.215, 0.8444], ["Be", 0.4698, 0.7322, 0.7088], ["Be", 0.636, 0.2353, 0.7279], ["O", 0.5398, 0.159, 0.756], ["Be", 0.3431, 0.7051, 0.7987], ["O", 0.2058, 0.7436, 0.793], ["Be", 0.658, 0.1127, 0.5541], ["Be", 0.4655, 0.088, 0.9225], ["O", 0.7355, 0.577, 0.7342], ["O", 0.6793, 0.7227, 0.7998], ["O", 0.174, 0.0636, 0.5872], ["Be", 0.213, 0.4611, 0.7955], ["O", 0.1225, 0.0227, 0.9063], ["O", 0.2371, 0.8485, 0.6126], ["O", 0.3988, 0.379, 0.4987], ["Be", 0.2421, 0.7093, 0.7359], ["Be", 0.5045, 0.2186, 0.6192], ["Be", 0.8404, 0.3455, 0.6625], ["O", 0.9567, 0.5033, 0.7304], ["O", 0.8806, 0.3739, 0.5041], ["O", 0.7872, 0.4478, 0.9393], ["O", 0.6472, 0.4225, 0.5932], ["O", 0.8822, 0.8824, 0.4888], ["Be", 0.7435, 0.9054, 0.6376], ["Be", 0.498, 0.8785, 0.6425], ["Be", 0.217, 0.1088, 0.7154], ["O", 0.5287, 0.1831, 0.9543], ["O", 0.7405, 0.2303, 0.9063], ["O", 0.2331, 0.5841, 0.9545], ["Be", 0.1478, 0.5958, 0.6631], ["Be", 0.6732, 0.4779, 0.767], ["O", 0.3275, 0.5459, 0.8081], ["Be", 0.6451, 0.9231, 0.5646], ["O", 0.3966, 0.4506, 0.7263], ["O", 0.4176, 0.9687, 0.6676], ["O", 0.2271, 0.694, 0.5359], ["Be", 0.7399, 0.149, 0.6451], ["O", 0.613, 0.9013, 0.616], ["Be", 0.7583, 0.7074, 0.5848], ["O", 0.2441, 0.6401, 0.6289], ["O", 0.2501, 0.3992, 0.6593], ["O", 0.3453, 0.0303, 0.9131], ["Be", 0.7002, 0.5075, 0.6915]]}, "structure_after_r2scan": {"lattice_angstrom": [[11.361, 0.0, 0.0], [0.0, 11.361, 0.0], [0.0, 0.0, 29.661]], "sites_fractional": [["Ge", 0.9971, 0.9868, 0.4673], ["Ge", 0.2778, 0.277, 0.4834], ["Ge", 0.9714, 0.4815, 0.4782], ["Ge", 0.2682, 0.7652, 0.483], ["Ge", 0.4736, 0.9769, 0.4806], ["Ge", 0.7676, 0.2749, 0.4799], ["Ge", 0.4892, 0.4859, 0.4735], ["Ge", 0.756, 0.777, 0.476], ["Ge", 0.1256, 0.3764, 0.4349], ["Ge", 0.3692, 0.1246, 0.4353], ["Ge", 0.1297, 0.8626, 0.4285], ["Ge", 0.3703, 0.6246, 0.432], ["Ge", 0.6273, 0.3735, 0.4294], ["Ge", 0.8709, 0.129, 0.4317], ["Ge", 0.6143, 0.8792, 0.4292], ["Ge", 0.8654, 0.6239, 0.4325], ["Ge", 0.0009, 0.2508, 0.3843], ["Ge", 0.2497, 0.9991, 0.3837], ["Ge", 0.9975, 0.7434, 0.3829], ["Ge", 0.2465, 0.5008, 0.3837], ["Ge", 0.4988, 0.2453, 0.3843], ["Ge", 0.7477, 0.003, 0.3832], ["Ge", 0.4962, 0.7464, 0.3828], ["Ge", 0.7472, 0.4998, 0.382], ["Ge", 0.125, 0.125, 0.3351], ["Ge", 0.375, 0.375, 0.3351], ["Ge", 0.125, 0.625, 0.3351], ["Ge", 0.375, 0.875, 0.3351], ["Ge", 0.625, 0.125, 0.3351], ["Ge", 0.875, 0.375, 0.3351], ["Ge", 0.625, 0.625, 0.3351], ["Ge", 0.875, 0.875, 0.3351], ["Ge", 0.0, 0.0, 0.2873], ["Ge", 0.25, 0.25, 0.2873], ["Ge", 0.0, 0.5, 0.2873], ["Ge", 0.25, 0.75, 0.2873], ["Ge", 0.5, 0.0, 0.2873], ["Ge", 0.75, 0.25, 0.2873], ["Ge", 0.5, 0.5, 0.2873], ["Ge", 0.75, 0.75, 0.2873], ["Ge", 0.125, 0.375, 0.2394], ["Ge", 0.375, 0.125, 0.2394], ["Ge", 0.125, 0.875, 0.2394], ["Ge", 0.375, 0.625, 0.2394], ["Ge", 0.625, 0.375, 0.2394], ["Ge", 0.875, 0.125, 0.2394], ["Ge", 0.625, 0.875, 0.2394], ["Ge", 0.875, 0.625, 0.2394], ["Ge", 0.0, 0.25, 0.1915], ["Ge", 0.25, 0.0, 0.1915], ["Ge", 0.0, 0.75, 0.1915], ["Ge", 0.25, 0.5, 0.1915], ["Ge", 0.5, 0.25, 0.1915], ["Ge", 0.75, 0.0, 0.1915], ["Ge", 0.5, 0.75, 0.1915], ["Ge", 0.75, 0.5, 0.1915], ["Ge", 0.125, 0.125, 0.1436], ["Ge", 0.375, 0.375, 0.1436], ["Ge", 0.125, 0.625, 0.1436], ["Ge", 0.375, 0.875, 0.1436], ["Ge", 0.625, 0.125, 0.1436], ["Ge", 0.875, 0.375, 0.1436], ["Ge", 0.625, 0.625, 0.1436], ["Ge", 0.875, 0.875, 0.1436], ["Ge", 0.9965, 0.0019, 0.1001], ["Ge", 0.2445, 0.2567, 0.0959], ["Ge", 0.9986, 0.4979, 0.0904], ["Ge", 0.2546, 0.7441, 0.0956], ["Ge", 0.5056, 0.9963, 0.0965], ["Ge", 0.7501, 0.2544, 0.0936], ["Ge", 0.503, 0.5023, 0.0936], ["Ge", 0.7563, 0.7425, 0.0942], ["Ge", 0.1275, 0.3769, 0.04], ["Ge", 0.3833, 0.1339, 0.0546], ["Ge", 0.1113, 0.8656, 0.0562], ["Ge", 0.3863, 0.6327, 0.0434], ["Ge", 0.6263, 0.3789, 0.0423], ["Ge", 0.8934, 0.137, 0.0501], ["Ge", 0.6309, 0.8697, 0.048], ["Ge", 0.8778, 0.6245, 0.038], ["Ge", 0.036, 0.2174, 0.9924], ["Ge", 0.2376, 0.0074, 0.0237], ["Ge", 0.9927, 0.7743, 0.9953], ["Ge", 0.2773, 0.4898, 0.9979], ["Ge", 0.4724, 0.2698, 0.0], ["Ge", 0.7807, 0.991, 0.0129], ["Ge", 0.5301, 0.7427, 0.9913], ["Ge", 0.7271, 0.5207, 0.99], ["O", 0.5574, 0.5274, 0.669], ["O", 0.9413, 0.1489, 0.5656], ["Be", 0.2576, 0.2753, 0.8428], ["O", 0.1542, 0.3512, 0.823], ["Be", 0.1061, 0.2884, 0.7747], ["Be", 0.2836, 0.6458, 0.908], ["Be", 0.2559, 0.1468, 0.5779], ["O", 0.4761, 0.0217, 0.8197], ["Be", 0.5604, 0.5458, 0.566], ["Be", 0.093, 0.5917, 0.9329], ["O", 0.8262, 0.713, 0.8624], ["O", 0.5639, 0.7665, 0.7177], ["Be", 0.5051, 0.4212, 0.7009], ["Be", 0.7986, 0.0328, 0.8015], ["O", 0.6305, 0.6406, 0.5993], ["O", 0.6152, 0.1828, 0.6026], ["Be", 0.8901, 0.2259, 0.8124], ["Be", 0.8331, 0.912, 0.537], ["O", 0.2689, 0.7858, 0.9067], ["O", 0.0291, 0.554, 0.527], ["O", 0.5718, 0.0266, 0.9055], ["Be", 0.9236, 0.3785, 0.7398], ["Be", 0.064, 0.16, 0.8863], ["O", 0.1918, 0.1776, 0.8684], ["O", 0.8866, 0.678, 0.6857], ["Be", 0.8411, 0.1725, 0.7133], ["O", 0.8741, 0.1215, 0.7754], ["Be", 0.9115, 0.4676, 0.9161], ["Be", 0.3814, 0.9217, 0.8205], ["Be", 0.0441, 0.0559, 0.5578], ["O", 0.6038, 0.6112, 0.9697], ["O", 0.3203, 0.1889, 0.694], ["Be", 0.8667, 0.9884, 0.6706], ["O", 0.4176, 0.7896, 0.8218], ["Be", 0.1342, 0.7637, 0.8964], ["O", 0.2779, 0.8018, 0.6994], ["O", 0.9431, 0.1737, 0.8598], ["Be", 0.1672, 0.3497, 0.5661], ["Be", 0.5887, 0.0047, 0.853], ["Be", 0.5925, 0.8834, 0.9135], ["Be", 0.1044, 0.4051, 0.6371], ["Be", 0.2448, 0.4546, 0.7095], ["O", 0.3554, 0.3576, 0.8645], ["Be", 0.524, 0.4417, 0.6259], ["Be", 0.653, 0.87, 0.72], ["Be", 0.1591, 0.859, 0.8188], ["O", 0.1472, 0.6272, 0.8794], ["O", 0.5706, 0.4186, 0.8991], ["O", 0.7192, 0.8009, 0.535], ["Be", 0.859, 0.6289, 0.7336], ["O", 0.5367, 0.2339, 0.8464], ["O", 0.1668, 0.002, 0.6801], ["Be", 0.9559, 0.6208, 0.5673], ["O", 0.8169, 0.2889, 0.6131], ["Be", 0.9438, 0.2605, 0.5912], ["O", 0.0891, 0.0402, 0.508], ["O", 0.8061, 0.8014, 0.6134], ["O", 0.883, 0.8879, 0.9849], ["Be", 0.8722, 0.2067, 0.9024], ["O", 0.3928, 0.5752, 0.8915], ["Be", 0.8527, 0.7925, 0.6658], ["O", 0.543, 0.5417, 0.7832], ["O", 0.6141, 0.3702, 0.7295], ["Be", 0.8566, 0.0514, 0.5822], ["O", 0.4687, 0.3285, 0.6503], ["Be", 0.5152, 0.6365, 0.6312], ["Be", 0.8192, 0.6528, 0.8152], ["O", 0.8356, 0.8998, 0.8099], ["O", 0.7915, 0.0382, 0.6299], ["O", 0.704, 0.8148, 0.9307], ["Be", 0.1734, 0.9697, 0.6264], ["O", 0.9832, 0.2196, 0.9369], ["O", 0.3747, 0.8682, 0.502], ["Be", 0.6137, 0.6717, 0.7508], ["Be", 0.3421, 0.8692, 0.9352], ["Be", 0.3459, 0.4884, 0.8562], ["Be", 0.7367, 0.5267, 0.6028], ["O", 0.4793, 0.8307, 0.9442], ["O", 0.0763, 0.5409, 0.8001], ["Be", 0.3026, 0.5385, 0.6003], ["Be", 0.7126, 0.7248, 0.8903], ["Be", 0.6866, 0.3621, 0.9148], ["Be", 0.6952, 0.8558, 0.8051], ["O", 0.0648, 0.325, 0.5986], ["O", 0.7665, 0.2961, 0.8226], ["O", 0.0522, 0.7413, 0.9428], ["O", 0.2231, 0.4746, 0.5642], ["O", 0.0614, 0.8385, 0.8557], ["Be", 0.2904, 0.7629, 0.6454], ["O", 0.6909, 0.241, 0.5302], ["O", 0.2303, 0.2461, 0.5404], ["Be", 0.9194, 0.551, 0.6724], ["Be", 0.3364, 0.315, 0.6705], ["Be", 0.5459, 0.7606, 0.8374], ["O", 0.8776, 0.3036, 0.7023], ["O", 0.5575, 0.5655, 0.5155], ["Be", 0.4846, 0.3345, 0.8731], ["Be", 0.949, 0.8355, 0.6041], ["O", 0.3067, 0.0236, 0.7437], ["O", 0.3742, 0.6636, 0.7465], ["O", 0.704, 0.1683, 0.6941], ["O", 0.9421, 0.9392, 0.5689], ["Be", 0.6552, 0.1241, 0.9325], ["O", 0.9676, 0.3295, 0.786], ["Be", 0.8798, 0.8379, 0.8567], ["O", 0.6004, 0.6462, 0.8713], ["Be", 0.1617, 0.7472, 0.5871], ["O", 0.1211, 0.1455, 0.7583], ["Be", 0.0433, 0.9413, 0.6968], ["O", 0.9989, 0.5098, 0.9489], ["Be", 0.5822, 0.0444, 0.7807], ["O", 0.8904, 0.7071, 0.7751], ["Be", 0.1609, 0.5724, 0.5388], ["Be", 0.3838, 0.1474, 0.7439], ["O", 0.4377, 0.7477, 0.6474], ["O", 0.7437, 0.0381, 0.9582], ["Be", 0.2396, 0.0809, 0.7873], ["Be", 0.2313, 0.0495, 0.873], ["O", 0.0168, 0.9214, 0.7506], ["Be", 0.8121, 0.4181, 0.8342], ["O", 0.6853, 0.0806, 0.8256], ["Be", 0.3642, 0.0993, 0.6543], ["Be", 0.0714, 0.5268, 0.7453], ["O", 0.4397, 0.536, 0.5996], ["O", 0.7438, 0.0162, 0.5494], ["Be", 0.0243, 0.4183, 0.8272], ["O", 0.751, 0.5247, 0.8126], ["Be", 0.9234, 0.8395, 0.7735], ["O", 0.5419, 0.0214, 0.5314], ["O", 0.0343, 0.5177, 0.6461], ["O", 0.7555, 0.8873, 0.6864], ["Be", 0.697, 0.3001, 0.5824], ["O", 0.2643, 0.922, 0.9753], ["Be", 0.6308, 0.5926, 0.8219], ["Be", 0.525, 0.5517, 0.8985], ["O", 0.2449, 0.9706, 0.8255], ["Be", 0.2969, 0.9386, 0.7002], ["O", 0.9226, 0.4351, 0.8649], ["O", 0.371, 0.1589, 0.6073], ["O", 0.3283, 0.1912, 0.7956], ["O", 0.1567, 0.4011, 0.7446], ["Be", 0.4093, 0.5311, 0.7646], ["O", 0.6526, 0.9387, 0.764], ["O", 0.1599, 0.1141, 0.9859], ["O", 0.8259, 0.5952, 0.5717], ["Be", 0.1314, 0.6413, 0.827], ["O", 0.9667, 0.8862, 0.6578], ["O", 0.7898, 0.4882, 0.6537], ["Be", 0.2102, 0.0279, 0.9433], ["Be", 0.9887, 0.0673, 0.7507], ["Be", 0.0186, 0.9364, 0.8897], ["O", 0.8883, 0.9273, 0.896], ["O", 0.0253, 0.7254, 0.5871], ["O", 0.6189, 0.8684, 0.855], ["Be", 0.4558, 0.1659, 0.8132], ["O", 0.9369, 0.0774, 0.6992], ["Be", 0.806, 0.9093, 0.9358], ["O", 0.3718, 0.3736, 0.9774], ["O", 0.1654, 0.5984, 0.7128], ["Be", 0.6723, 0.2135, 0.8411], ["Be", 0.4328, 0.7414, 0.7062], ["Be", 0.617, 0.2329, 0.7263], ["O", 0.5247, 0.1539, 0.754], ["Be", 0.3358, 0.6968, 0.7985], ["O", 0.1989, 0.7399, 0.7952], ["Be", 0.6461, 0.1175, 0.5489], ["Be", 0.456, 0.0864, 0.922], ["O", 0.7138, 0.5827, 0.7313], ["O", 0.6536, 0.7235, 0.7976], ["O", 0.1571, 0.0655, 0.5913], ["Be", 0.1963, 0.4579, 0.7944], ["O", 0.1118, 0.0186, 0.9066], ["O", 0.2205, 0.8496, 0.6131], ["O", 0.396, 0.373, 0.4964], ["Be", 0.2404, 0.7031, 0.7336], ["Be", 0.4888, 0.2242, 0.6151], ["Be", 0.825, 0.3538, 0.6585], ["O", 0.9408, 0.5087, 0.728], ["O", 0.8752, 0.3746, 0.5013], ["O", 0.7758, 0.45, 0.9389], ["O", 0.633, 0.4252, 0.5898], ["O", 0.8757, 0.8847, 0.4866], ["Be", 0.7199, 0.9058, 0.6325], ["Be", 0.4804, 0.8821, 0.6374], ["Be", 0.2035, 0.1048, 0.715], ["O", 0.5196, 0.182, 0.9534], ["O", 0.7317, 0.23, 0.9089], ["O", 0.2263, 0.5778, 0.9539], ["Be", 0.1357, 0.5985, 0.6609], ["Be", 0.6543, 0.4753, 0.762], ["O", 0.3123, 0.535, 0.8075], ["Be", 0.6298, 0.9286, 0.559], ["O", 0.3812, 0.4397, 0.7232], ["O", 0.4029, 0.9741, 0.664], ["O", 0.2165, 0.698, 0.5343], ["Be", 0.7106, 0.1451, 0.6422], ["O", 0.5938, 0.9059, 0.6097], ["Be", 0.7436, 0.7099, 0.5803], ["O", 0.2317, 0.64, 0.6263], ["O", 0.2321, 0.3994, 0.6588], ["O", 0.3345, 0.0337, 0.9121], ["Be", 0.6881, 0.5331, 0.6846]]}, "definitions": "The barrier for holes is the channel's valence edge less the insulator's, and that for electrons is the insulator's conduction edge less the channel's. By our own rule, the glass's valence edge passes over one filled level for every 20 anions, which in oxides usually puts it 0.2 to 0.7 eV under the highest, and with nitrogen can put it further. Its conduction edge passes over up to as many empty levels that are spread over fewer than ten atoms.", "run_times": ["r²SCAN and HSE06 on the channel's crystal in our DFT code (8 atoms): 44 s on 16 vCPUs (Intel Xeon).", "melt, quench and vibrations of the glass with PET-MAD, 6 runs (152 atoms): 3,662 to 5,825 s each on 4 vCPUs (AMD EPYC).", "r²SCAN relaxation of the glass in our DFT code, 6 runs (152 atoms): 61 to 230 s each on 16 vCPUs (AMD EPYC, Intel Xeon).", "levels of the glass in our DFT code, once with HSE06 and twice with dielectric-dependent PBE0, 6 runs (152 atoms): 126 to 235 s each on 16 vCPUs (AMD EPYC, Intel Xeon).", "melt and quench of the insulator on the channel with PET-MAD, 10 runs (290 atoms): 648 to 2,577 s each on 16 vCPUs (AMD EPYC, Intel Xeon).", "r²SCAN relaxation of the stack in our DFT code, 10 runs (290 atoms): 181 to 638 s each on 16 vCPUs (AMD EPYC, Intel Xeon)."]}